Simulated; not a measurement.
{"formula": "Ba3Al2ZrO8", "space_group": "P-3m1", "property": "elastic stiffness", "method": {"name": "r²SCAN, from the stresses under strains of about 1% with the atoms relaxed, at 0 K", "program": "dft", "known_error": "In our tests of r²SCAN on semiconductors and insulators without moments, the bulk modulus was typically 6% from the measured one (167 crystals), and the shear modulus 4%, mostly too high (57)."}, "notes": ["The constants are the independent ones, in Voigt's notation, with x along a and y in the plane of a and b.", "The first three moduli are a polycrystal's, as Hill's means of Reuss's and Voigt's bounds, and they give the sound speeds and the Debye temperature. The hydrostatic bulk modulus is a single crystal's, in the limit of zero pressure. The minimum conductivity is Cahill's estimate of what vibrations alone would carry in the same solid fully disordered, at high temperature, and isn't the crystal's.", "An elastically stable crystal can still have unstable vibrations.", "The remaining notes are on the crystal's structure and ground state.", "The gap in r²SCAN is typically 20 to 30% too narrow, by our tests."], "structure": {"cell": {"a": 5.765, "c": 7.414}, "sites": [["Ba", "1a", 0, 0, 0], ["Ba", "2d", "1/3", "2/3", 0.3208], ["Al", "2d", "1/3", "2/3", 0.7669], ["Zr", "1b", 0, 0, 0.5], ["O", "2d", "1/3", "2/3", 0.9965], ["O", "6i", 0.1694, 0.8306, 0.6688]], "relaxed_in": "r²SCAN", "starting_structure": "a calculated one from the Alexandria database"}, "values": {"bulk_modulus_GPa": 110, "shear_modulus_GPa": 59.8, "young_modulus_GPa": 152, "poisson_ratio": 0.27, "elastically_stable": true, "elastic_constants_GPa": {"C11": 213, "C12": 65.3, "C13": 50.5, "C33": 229, "C44": 41.3, "C14": -11.3}, "density_g_per_cm3": 5.33, "hydrostatic_bulk_modulus_GPa": 110, "bulk_modulus_bounds_GPa": [110, 110], "shear_modulus_bounds_GPa": [55.6, 64.0], "universal_anisotropy_index": 0.75, "bulk_over_shear_modulus": 1.84, "young_moduli_along_x_y_z_GPa": [183, 183, 211], "linear_compressibilities_along_x_y_z_per_TPa": [3.04, 3.04, 3.03], "longitudinal_sound_speed_km_per_s": 5.96, "transverse_sound_speed_km_per_s": 3.35, "mean_sound_speed_km_per_s": 3.73, "debye_temperature_K": 448, "minimum_lattice_thermal_conductivity_W_per_m_K": 1.1}, "ground_state": {"method": "r²SCAN", "program": "dft", "energy_above_hull_meV_per_atom": 48, "magnetic_order": "none"}, "run_times": {"this_property": ["r²SCAN relaxation in a fixed cell for the elastic constants, 5 runs (14 atoms, 100 k-points): from 7 s (3 steps) to 13 s (5 steps) on 16 vCPUs (AMD EPYC), summing to 59 s."]}}